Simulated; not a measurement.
{"film": "amorphous In–Ga oxide (In:Ga = 1:1)", "defect": "one added H", "method": "Plane-wave PAW DFT in VASP 6.6.1, with the potentials In_d, Ga_d_GW, Zn, O and H, at 450 eV, in a periodic amorphous cell of about 72 metal atoms, made self-consistent at the one k-point (¼, ¼, ¼). Each run begins with a rough one in PBEsol, which in a charged cell gives a BRMIX warning, as it starts from neutral atoms. Every run is a single point at a structure that r²SCAN relaxed in our DFT code, in a cell that a learned potential had quenched. A defect's structure is a minimum from a search about one site. It needn't be the lowest there, nor its charge the stable one. The cell has one defect for about 100 O, and a uniform background cancels any charge. Its O are matched to the perfect film's by the least movement, which also names any vacant site, and a distance from the defect is from the nearest of that site and its H. The O K edge is the absorption of X-rays by one O's 1s electron, in the dipole approximation, as the mean of three polarisations. The cell is made self-consistent, without spin, with a whole 1s electron or half of one taken from that O and from the cell, in the meta-GGA r²SCAN or LAK. With that density held, the empty levels are found at four special k-points. A line's energy is its level, plus the cost in total energy of the whole hole in the same functional, plus one constant for each method, which puts crystalline ZnO's highest peak at 537.6 eV, the median of seven published spectra, which span 1.1 eV. Lines are Gaussians, 1 eV wide at half height, and there are no vibrations or excitations of a second electron. Everything is for 528 to 548 eV. The edge is where the cross-section first reaches 0.25 Mb, the mean energy is weighted by it, and a peak is a maximum that stands out by 3% of the highest. An initial-state shift is the depth of r²SCAN's 1s level with no hole, less the mean in the perfect cell. For that, the levels of the half of the atoms that lie furthest from the defect are aligned with the perfect cell's. The O is the hydroxyl's, or at a vacancy the one within 4 Å whose level the vacancy changes most, up or down. It's compared with the O at the same site of the perfect film. A film's spectrum would be the mean over all its O. The initial-state shifts aren't corrected for the charged defect's periodic images or background. In, Ga and Zn count as bonded to O within 2.65, 2.35 and 2.5 Å, and to H within 2.45, 2.2 and 2.25, and H to O within 1.3.", "film's_making": "The film is modelled by 8 cubic, periodic and stoichiometric cells of 180 atoms, with no surface and no hydrogen of their own. A learned potential cooled each from a melt, at 10 K/ps from 1,900 to 700 K, at no pressure. r²SCAN relaxed the cells to zero pressure, though a cube keeps a shear stress of about 1 GPa, and aged them: it put a vacancy (neutral, and +2) or a proton at each O, or a hydride beside each metal atom, relaxed, undid that and relaxed again, and kept any form that was over 0.04 eV lower with no O–O or metal–metal bond. A wider search can still find lower ones. A sputtered or ALD film isn't made so, and its structure may differ.", "known_errors": "At three sites in r²SCAN with a whole hole, a 3×3×3 mesh in place of the four k-points changed the cross-section by 1% on average, and moved the edge and peaks by at most 0.1 eV, though a faint peak can come or go. No larger cell was tried, and no second code has repeated a spectrum.", "lab_check": "Six measured peaks of crystalline β-Ga₂O₃, In₂O₃ and Mg(OH)₂ were compared with our nearest ones. On the scale that we had fixed beforehand, from the highest peaks of ZnO and MgO, r²SCAN's with a whole hole were 1.0 eV off on average, or 30% of the peaks' spacing, which misses our bar of 15%. That matched different peaks of MgO, so after seeing the spectra we set the scale here on ZnO alone. On it the miss is 0.5 eV (15%) with a whole hole in either functional, which is no fresh test. Half a hole does as well on the oxides, but gives no separate first peak in the hydroxide. The heights weren't checked, and we found no measured spectrum of a film like these or of a defect.", "series": "O K edges: added H atoms in amorphous In–Ga oxide (In:Ga = 1:1)", "cell": {"name": "cell 2, site 105", "atoms_with_no_defect": "In36 Ga36 O108", "side_Å": 13.21, "film's_density_g/cm³": 6.02}, "charge": "+1", "hydrogen_is": "a hydroxyl", "atoms_within_4_Å_of_the_defect_or_described_below,_by_their_numbers_in_this_cell,_xyz_in_Å": "H 180: 0.00 0.00 0.00; O 151: -0.15 -0.96 -0.08; O 101: -0.87 1.50 -1.40; O 115: 1.46 1.36 1.24; Ga 52: -1.90 -1.52 -0.74; Ga 65: -2.11 1.57 -0.03; O 105: -2.68 -0.19 0.39; In 4: 0.79 -2.30 1.22; O 72: 2.48 -1.53 -0.28; In 9: 2.94 0.52 -0.22; O 77: 1.41 -0.11 -2.64; In 20: 1.10 -2.03 -1.93; O 162: -1.10 -1.54 -2.50; O 114: 2.16 2.30 -1.11; O 78: 1.38 -1.06 2.90; Ga 66: 1.54 0.76 2.96; In 14: -0.53 0.45 -3.37; O 178: -1.64 2.78 1.26; O 128: 0.57 -3.58 -0.53; In 27: 0.09 3.25 -1.92; O 136: -2.23 -3.28 -0.31", "O": "atom 151", "is": "a hydroxyl's O", "neighbours_(and_how_many_O_each_metal_has)": "Ga at 1.95 Å (5 O), In at 2.09 Å (6 O), In at 2.49 Å (6 O); H at 0.971 Å", "from_the_defect_Å": 0.97, "in_the_perfect_film": "Ga at 1.85 Å (5 O), In at 2.02 Å (6 O), In at 2.22 Å (6 O)", "moved_from_there_Å": 0.13, "initial-state_shift_in_r²SCAN_eV": 0.94, "of_which_the_change_from_the_perfect_film_eV": 1.91, "absorption_in_the_perfect_film": {"cross-section_in_Mb_at_every_0.5_eV_from_528_eV": {"r²SCAN, whole hole": "0.00 0.00 0.00 0.00 0.02 0.05 0.12 0.25 0.45 0.68 0.73 0.68 0.79 0.89 0.85 0.77 0.66 0.55 0.53 0.54 0.56 0.57 0.58 0.55 0.51 0.57 0.72 0.80 0.69 0.54 0.50 0.46 0.40 0.35 0.32 0.34 0.38 0.40 0.37 0.34 0.33", "r²SCAN, half a hole": "0.00 0.00 0.01 0.02 0.04 0.08 0.14 0.24 0.42 0.67 0.73 0.60 0.75 1.01 1.02 0.89 0.75 0.68 0.65 0.65 0.66 0.70 0.70 0.60 0.56 0.64 0.81 0.94 0.87 0.75 0.66 0.57 0.49 0.41 0.39 0.43 0.48 0.47 0.42 0.39 0.37", "LAK, whole hole": "0.00 0.00 0.00 0.01 0.02 0.06 0.14 0.27 0.46 0.64 0.67 0.66 0.78 0.90 0.85 0.74 0.61 0.51 0.50 0.53 0.55 0.57 0.56 0.52 0.49 0.55 0.69 0.77 0.68 0.54 0.50 0.45 0.38 0.33 0.31 0.33 0.38 0.39 0.35 0.32 0.32"}, "peaks_in_eV_(and_Mb)": {"r²SCAN, whole hole": "532.8 (0.74), 534.6 (0.89), 538.9 (0.58), 541.5 (0.80), 546.4 (0.40)", "r²SCAN, half a hole": "532.8 (0.75), 534.7 (1.04), 538.7 (0.71), 541.6 (0.94), 546.1 (0.48)", "LAK, whole hole": "532.8 (0.68), 534.6 (0.91), 538.7 (0.57), 541.5 (0.77), 546.3 (0.39)"}, "edge_eV": {"r²SCAN, whole hole": 531.51, "r²SCAN, half a hole": 531.52, "LAK, whole hole": 531.45}, "mean_energy_eV": {"r²SCAN, whole hole": 538.73, "r²SCAN, half a hole": 538.98, "LAK, whole hole": 538.7}}, "absorption_with_the_defect": {"cross-section_in_Mb_at_every_0.5_eV_from_528_eV": {"r²SCAN, whole hole": "0.00 0.00 0.00 0.00 0.00 0.00 0.00 0.00 0.00 0.01 0.04 0.10 0.24 0.49 0.76 0.92 1.19 1.57 1.45 1.02 0.83 0.68 0.58 0.60 0.64 0.70 0.74 0.69 0.60 0.61 0.66 0.70 0.65 0.52 0.46 0.45 0.41 0.35 0.32 0.30 0.28", "r²SCAN, half a hole": "0.00 0.00 0.00 0.00 0.00 0.00 0.00 0.00 0.01 0.02 0.05 0.10 0.21 0.37 0.54 0.57 0.60 0.96 1.35 1.28 1.04 0.85 0.78 0.76 0.79 0.87 0.90 0.83 0.81 0.85 0.86 0.90 0.83 0.70 0.65 0.59 0.52 0.45 0.39 0.36 0.34", "LAK, whole hole": "0.00 0.00 0.00 0.00 0.00 0.00 0.00 0.00 0.00 0.01 0.05 0.12 0.25 0.49 0.78 0.97 1.22 1.52 1.43 1.02 0.79 0.62 0.53 0.55 0.60 0.68 0.74 0.69 0.58 0.55 0.61 0.67 0.66 0.55 0.47 0.46 0.41 0.34 0.31 0.29 0.27"}, "peaks_in_eV_(and_Mb)": {"r²SCAN, whole hole": "536.6 (1.61), 541.0 (0.74), 543.5 (0.70)", "r²SCAN, half a hole": "537.1 (1.37), 540.8 (0.90), 543.5 (0.90)", "LAK, whole hole": "536.6 (1.56), 541.1 (0.74), 543.7 (0.68)"}, "edge_eV": {"r²SCAN, whole hole": 534.03, "r²SCAN, half a hole": 534.15, "LAK, whole hole": 534.0}, "mean_energy_eV": {"r²SCAN, whole hole": 539.78, "r²SCAN, half a hole": 540.51, "LAK, whole hole": 539.74}}, "change_from_the_perfect_film_eV": {"edge": {"r²SCAN, whole hole": 2.52, "r²SCAN, half a hole": 2.63, "LAK, whole hole": 2.55}, "mean energy": {"r²SCAN, whole hole": 1.04, "r²SCAN, half a hole": 1.53, "LAK, whole hole": 1.03}}, "run_times": ["r²SCAN ground state, with core levels and field gradients, in VASP, 2 runs (180 to 181 atoms): 407 to 423 s each on 16 vCPUs (AMD EPYC).", "r²SCAN single point with a core hole, and its absorption at that density, in VASP, 2 runs (180 to 181 atoms): 1,934 to 2,013 s each on 16 vCPUs (Intel Xeon).", "r²SCAN single point with half a core hole, and its absorption at that density, in VASP, 2 runs (180 to 181 atoms): 2,186 to 3,541 s each on 16 vCPUs (AMD EPYC).", "LAK single point with a core hole, and its absorption at that density, in VASP, 2 runs (180 to 181 atoms): 2,059 to 3,444 s each on 16 vCPUs (AMD EPYC).", "LAK ground state, with core levels and field gradients, in VASP, 2 runs (180 to 181 atoms): 753 to 909 s each on 16 vCPUs (AMD EPYC, Intel Xeon)."]}